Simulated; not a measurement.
{"formula": "Ca2MgAu3Al4", "space_group": "P-4m2", "property": "optical response and colour of a metal", "method": {"name": "r²SCAN", "program": "dft", "known_error": "In our tests on 21 metals, its reflectance near 633 nm missed the measured one by 4 percentage points in the median, but by 19 to 28 in copper, TiN and AuAl₂, and in an earlier test by 38 in VN."}, "notes": ["The spectrum is that of independent particles, without local fields or spin–orbit coupling. The free electrons' damping isn't calculated, but taken as 0.1 eV. The transitions between bands are smeared by 0.1 eV, and their lifetimes, which would smooth peaks and dips, are left out.", "A reflectance is a flat surface's at normal incidence, and the colour is that of its mirror reflection in daylight. They and ε are means over polarisations. The film is free-standing and has that mean ε, and the sunlight is AM1.5G. The sphere is far smaller than the wavelength, and a value for a range is a mean over photon energy. The dip is the lowest clear local minimum from 390 to 750 nm, and its place is only rough.", "r²SCAN puts the filled d bands of Au too high, so any transitions from them begin too low, in a true metal by some tenths of an eV.", "The lowest plasmon is taken as the first energy at which ε₁ rises through zero with an ε₂ under 2, or under 5 if that zero is sharp. The strongest peak of energy loss can lie far higher. Over 8 eV ε₁ often grazes zero, so the plasmon can be many eV wide, and another zero could have counted. Its energy hasn't been tested against measurement."], "structure": {"cell": {"a": 4.266, "c": 11.273}, "sites": [["Ca", "2g", 0, 0.5, 0.2578], ["Mg", "1a", 0, 0, 0], ["Au", "1b", 0.5, 0.5, 0], ["Au", "2g", 0, 0.5, 0.6301], ["Al", "1c", 0.5, 0.5, 0.5], ["Al", "1d", 0, 0, 0.5], ["Al", "2g", 0, 0.5, 0.8524]], "relaxed_in": "r²SCAN", "starting_structure": "a calculated one from the Alexandria database"}, "values": {"unscreened_plasma_energy_of_free_electrons_eV": 5.76, "least_unscreened_plasma_energy_over_polarisations_eV": 4.99, "polarisation_of_plasmon_and_onset": "across c", "lowest_plasmon_eV": 12.69, "interband_onset_eV": null, "reflectance_percent": {"450 nm": 45, "550 nm": 58, "633 nm": 69, "650 nm": 70}, "permittivity_at_633_nm": {"ε1": -11, "ε2": 10}, "dip_in_reflectance": {"wavelength_nm": 470, "reflectance_percent": 43}, "interband_ε2": {"0.5 eV": 80, "0.75 eV": 33, "1 eV": 19, "1.25 eV": 14, "1.5 eV": 12, "2 eV": 9.1, "3 eV": 9.9, "5 eV": 4.8}, "plasmonic_quality_−ε1/ε2_at_633_nm": 1.0, "colour_CIELAB": {"L*": 81, "a*": 3, "b*": 13, "C*": 14}, "sunlight_absorbed_by_an_opaque_piece_percent": 31, "daylight_through_a_10_nm_film_percent": 41, "width_of_hyperbolic_range_eV": 0.0, "absorption_of_a_small_sphere_in_water_um2_per_um3": {"400 to 700 nm": 26, "700 to 1350 nm": 5.0}, "mean_interband_ε2_from_800_to_2500_nm": 27}, "ground_state": {"method": "r²SCAN", "program": "dft", "energy_above_hull_meV_per_atom": 62, "magnetic_order": "none"}, "notes_on_the_results": {"notes": ["The free electrons' plasma energy is 5.76 eV (6.1 across c and 5.0 along c). The plasmon is given for light polarised across c, where the crystal conducts best. With the transitions between bands, the lowest plasmon lies at 12.69 eV, where that polarisation's ε₁ rises through zero and ε₂, with the free electrons' part, is 0.96.", "Up to 8 eV, the mean ε₂ of the transitions between bands has local peaks of 10 at 2.9 eV and 9.3 at 3.9 eV. For light polarised across c, the ε₂ of the transitions between bands is already over 1 at 0.3 eV, the lowest energy that is looked at, so no onset is given. A clear window, in which it stays under 1 just above the plasmon, is looked for only where the plasmon lies under 5 eV.", "At 633 nm, depending on the polarisation, it reflects 66% across c and 74% along c, a contrast of 8 points.", "Between 0.5 and 5 eV, a small sphere of it in water absorbs with its most prominent peak at 2.52 eV, where its cross-section for each volume is 37 μm² per μm³ and ε is −3.4 + 5.7i for the polarisation that absorbs most. By 5 eV that cross-section has risen further, to 104. The sphere's plasmon needs ε₁ near −3.5 and a small ε₂.", "From 3.57 eV to 3.72 eV, ε₁ is negative for one polarisation and positive for another. But to count as hyperbolic it has to be larger in size than ε₂ in both, and no such range is 0.05 eV wide. Within that stretch it comes nearest at 3.64 eV, where ε is −1.4 + 7.3i across c and 0.42 + 9.4i along c."]}, "run_times": {"this_property": ["r²SCAN single point with independent-particle optics (10 atoms, 294 k-points, 147-point k-mesh for the optics, 122 bands, k·p interpolation between the k-points): 67 s on 4 vCPUs (AMD EPYC)."]}}